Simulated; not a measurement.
{"formula": "EuZrSe3", "space_group": "Pnma", "property": "Mössbauer parameters", "of": {"nucleus": "151Eu"}, "method": {"name": "r²SCAN", "program": "dft", "known_error": "In our tests its isomer shifts missed 26 measured ones by 1.3 mm/s on average, of a range of 14."}, "notes": ["The parameters are for atoms at rest. Velocities are for the γ ray of 21.54 keV. The coupling is eQVzz, for the ground level's tabulated quadrupole moment Q of +903 mb (Stone, IAEA, INDC(NDS)-0833, 2021).", "The isomer shift is against EuF₃, from the density at the nucleus by a straight line that is fitted to the measured shifts of 26 sites. It spreads the shifts of Eu(II) about half as widely again as they are measured. For Eu(III) it has held only in oxides and a fluoride. Beside Cl and Br, r²SCAN left that ion partly divalent, and its shift 4 mm/s too low. We haven't compared this nucleus's calculated couplings with measured ones.", "Spin–orbit coupling is left out, which can move the gradients at and beside Eu. In our tests it moved some heavy elements' by next to nothing, and Bi's in Bi₂Se₃ by over half.", "The gradients are those of the magnetic state, whose order, uneven filling of the orbitals or slight distortion can give a site a gradient or an asymmetry that the structure's symmetry forbids.", "In a metal, Eu that is really trivalent or of intermediate valence can come out too nearly divalent, with a shift that is several mm/s too low.", "The remaining notes are on the crystal's structure and ground state.", "r²SCAN can make the volume of a compound of divalent Eu 5% too small.", "r²SCAN can choose the wrong magnetic order in a metal."], "caution": "The crystal's structure or ground state is in some doubt; see the notes after the results.", "values": {"sites": {"Eu": {"isomer_shift_mm_per_s": -12.0, "quadrupole_coupling_mm_per_s": -4.34, "Vzz_1e21_V_per_m2": -3.46, "asymmetry": 0.3, "Vzz_axis": "at 19° to its shortest bond (to Se)"}}}, "structure": {"cell": {"a": 8.949, "b": 3.961, "c": 14.302}, "sites": [["Eu", "4c", 0.0581, 0.25, 0.179], ["Zr", "4c", 0.3264, 0.25, 0.946], ["Se", "4c", 0.2057, 0.25, 0.7807], ["Se", "4c", 0.3427, 0.25, 0.5188], ["Se", "4c", 0.4861, 0.25, 0.1092]], "relaxed_in": "r²SCAN", "starting_structure": "a measured one from the Crystallography Open Database"}, "ground_state": {"method": "r²SCAN", "program": "dft", "energy_above_hull_meV_per_atom": 8, "magnetic_order": "antiferromagnetic", "kind_of_order_is_decided_in_this_method": false}, "notes_on_the_results": {"notes": ["No hyperfine field is given, since in our tests at Eu and Gd its contact part was 3 to 8 times the whole measured field.", "The remaining notes are on the crystal's structure and ground state.", "The magnetic order is undecided, since the lowest states are too close to rank with confidence.", "r²SCAN puts europium's filled 4f states too high, which often closes a gap. In that functional the crystal's electrons nearly fill whole bands, so the real one may well be a semiconductor."]}, "run_times": {"this_property": ["r²SCAN single point with electric field gradients, 2 runs (20 atoms, spin-polarised): 4.0 min (168 k-points) and 5.6 min (384 k-points) on 16 vCPUs (AMD EPYC)."]}}